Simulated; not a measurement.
{"formula": "ScFe4Ga8", "space_group": "I4/mmm", "property": "magnetocrystalline anisotropy and orbital moments", "method": {"name": "r²SCAN with spin–orbit coupling, in the projected form, by second variation, summed by tetrahedra, without the spins' canting", "program": "dft", "known_error": "On 20 ferromagnetic metals in our tests, given their measured structures and orders, it had the measured easy direction for 16 and the anisotropy constant within a factor of two for 10, but another order can reverse its sign. r²SCAN has no unique form for spins that can tilt. On 60 random magnets with small cells, in the DFT code but with smearing, older PAW data and coarser k-meshes, the spin–orbit part in its multicollinear form, which we trust less, differed from the projected form's by a median of 21%, and had the other sign for 6."}, "notes": ["The anisotropy field is 2K/M, the magnetic hardness is √(K/μ₀M²), and the bound on the energy product is for a coercivity as large as that field.", "The anisotropy is for 0 K, and includes the dipolar energy. We haven't tested the orbital moments against measurements.", "An element's sites are numbered as they come in the structure.", "The remaining notes are on the crystal's structure and ground state.", "r²SCAN puts the magnetic metals Cr, Fe and Co too low in energy beside many of their compounds, so one that has been made can seem unstable, most of all where that element is among its competing phases.", "r²SCAN can give a metal moments that are too large, or that the real one lacks, and can choose the wrong order."], "values": {"anisotropy_constant_MJ_per_m3": 0.58, "anisotropy_energy_meV_per_magnetic_atom": 0.17, "easy_axis": "c", "direction_is_clear_of_the_k_point_error": true, "anisotropy_field_T": 2.9, "magnetic_hardness_parameter": 1.67, "bound_on_the_energy_product_kJ_per_m3": 52, "spin_magnetisation_T": 0.51, "orbital_moments_μB": {"spins along c": {"Sc": -0.014, "Fe": 0.067, "Ga1": -0.002}, "spins along a": {"Sc": -0.011, "Fe": 0.052, "Ga1": -0.001}}}, "structure": {"cell": {"a": 8.594, "c": 5.073}, "sites": [["Sc", "2a", 0, 0, 0], ["Fe", "8f", 0.25, 0.25, 0.25], ["Ga", "8i", 0.3303, 0, 0], ["Ga", "8j", 0.277, 0.5, 0]], "relaxed_in": "r²SCAN", "starting_structure": "a calculated one from the Alexandria database"}, "ground_state": {"method": "r²SCAN", "program": "dft", "energy_above_hull_meV_per_atom": 38, "magnetic_order": "ferromagnetic"}, "notes_on_the_results": {"notes": ["Spin–orbit coupling is added to the collinear state by second variation. In r²SCAN the spin moments within atomic spheres are Sc −0.13, Fe 2.26, Ga1 −0.03, Ga2 −0.05 μB.", "The easy axis is c. Spins at right angles to it, along a, cost 0.170 meV per magnetic atom more, so K = 0.58 MJ/m³, to within about 0.02 from the k-points and how they are summed.", "In meV per magnetic atom, the energy along a less that along c is made of +0.130 from spin–orbit coupling in second variation with smearing, +0.001 from removing the smearing and +0.040 from the dipolar fields between the atoms (without a sample's shape). Half the change in each element's spin–orbit energy is Sc +0.001, Fe +0.076, Ga +0.051. That splits what two elements cause together equally between them, and would add up to the first part if second order were exact.", "Orbital moments are means over a site's atoms, projected on orthogonalised (Löwdin) atomic orbitals, in second variation, and positive where parallel to the atom's spin.", "The dipolar part is summed over the spin density of the run without spin–orbit coupling. It leaves out each atom's field on itself, taking an atom to be all the points that lie nearest to it. With touching spheres as the atoms, it would be +0.039 meV per magnetic atom, in place of +0.040.", "In its projected form, r²SCAN sees the spin density only along the direction that is being tested, so a tilt of the spins away from that direction has no exchange field. Symmetry lets the spins cant when they lie along some of these directions. The projected form leaves out the energy of that canting, which can exceed the whole anisotropy, and reverse its sign.", "The finest k-mesh has 2,880 points. The directions' energies are summed on it by tetrahedra, which have no smearing but converge more slowly with the k-mesh. The density, the spin and orbital moments and the elements' shares have a Gaussian smearing of 0.1 eV. The PAW data and the cutoff, of 561 eV, are the defaults of the DFT code."]}, "run_times": {"this_property": ["r²SCAN single point (13 atoms, 360 k-points, spin-polarised): 28 s on 4 vCPUs (Intel Xeon).", "NumPy and SciPy, dipolar sum over the spin density: 7 s on 4 vCPUs (Intel Xeon).", "r²SCAN single point with force-theorem magnetic anisotropy, continued from the converged state (13 atoms, 360 k-points, 2,880-point k-mesh for the non-self-consistent bands, spin-polarised): 5.0 min on 4 vCPUs (Intel Xeon).", "Together these used 22 vCPU-minutes."]}}